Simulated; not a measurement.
{"formula": "CsPF6", "space_group": "R-3", "property": "relaxed structure and formation energy", "method": {"name": "r²SCAN", "program": "dft", "known_error": "On oxides and halides in our tests, it missed measured formation enthalpies by 0.07 eV per atom and volumes by 1% on average. Its competing phases and elements may have used any of our builds. Put on one zero, their energies agreed within 0.13 meV per atom in nine of ten, but about one magnetic run in fifty ended in another state."}, "notes": ["A learned potential took the relaxation's first steps, and DFT finished it. No distortion of lower symmetry was looked for, except any that an order of spins or orbitals brings, so the crystal may be unstable against one.", "The hull is built from a list of measured and predicted phases of these elements, in the same method. Most of those were relaxed by a learned potential and then loosely by DFT, which in a few left the potential's cell as it was.", "The formation energy is relative to bcc Cs, black P (measured enthalpies usually start from red P or else from white P, which lies higher) and F₂ molecules.", "The gap of a halide in r²SCAN is typically 25 to 35% too narrow, by our tests."], "structure": {"cell": {"a": 7.555, "c": 7.81}, "sites": [["Cs", "3a", 0, 0, 0], ["P", "3b", 0, 0, 0.5], ["F", "18f", 0.0495, 0.194, 0.62]], "relaxed_in": "r²SCAN", "before_relaxation": {"source": "a calculated one from the Alexandria database", "space_group": "R-3", "cell": {"a": 7.699, "c": 7.949}, "sites": [["Cs", "3a", 0, 0, 0], ["P", "3b", 0, 0, 0.5], ["F", "18f", 0.0596, 0.1956, 0.6196]]}}, "values": {"formation_energy_eV_per_atom": -3.04, "energy_above_hull_meV_per_atom": 0, "cohesive_energy_eV_per_atom": 4.21, "band_gap_eV": 8.58, "gap_is_direct": false, "least_direct_gap_eV": 8.6, "density_g_per_cm3": 3.59, "volume_Å3_per_atom": 16.09, "magnetic_order": "none", "dimensions_of_bonding": 3, "is_polar": false, "nearest_neighbours_Å": {"P–F": 1.62, "Cs–F": 3.13}, "neighbours": {"Cs": "12 F (6 at 3.13 and 6 at 3.25 Å)", "P": "6 F at 1.62 Å", "F": "1 P at 1.62 Å and 2 Cs at 3.13 and 3.25 Å"}, "lowest_mixture_of_other_formulas": [{"formula": "PF5", "space_group": "P6_3/mmc", "share_of_atoms": 0.75, "formation_energy_eV_per_atom": -2.794, "structure_is_from": "the Materials Project"}, {"formula": "CsF", "space_group": "Fm-3m", "share_of_atoms": 0.25, "formation_energy_eV_per_atom": -2.856, "structure_is_from": "the Materials Project"}], "energy_above_that_mixture_meV_per_atom": -231}, "measured": ["Measured on CsPF6 (Fm-3m): formation enthalpy -2379 kJ/mol (298 K)."], "notes_on_the_results": {"notes": ["Another structure of this formula, one from the Materials Project in space group R-3m, is level with the crystal, and its volume is about 5% larger.", "The relaxed crystal is itself among the listed phases, one built by analogy with a form of CsAsF₆.", "No moments survive from a start with parallel spins.", "The band gap is indirect, from the zone-boundary point k = (0.5, 0, 0.5) to Γ. The least direct gap lies at Γ. Here k is in the reciprocal axes of the conventional cell."]}, "run_times": {"relaxation_and_ground_state": ["The learned potential PET-MAD, first guess at the structure, which DFT may not use (8 atoms): 16 s on 4 vCPUs (AMD EPYC).", "r²SCAN single point, 2 runs (8 atoms): 7 s (81 k-points, spin-polarised) and 9 s (320 k-points) on 4 vCPUs (Intel Xeon).", "r²SCAN relaxation (8 atoms, 81 k-points, 5 steps): 9 s on 4 vCPUs (Intel Xeon).", "r²SCAN single point with band energies, 2 runs (8 atoms, 81 k-points): 6 s (bands at 25 k-points) and 14 s (bands at 79 k-points) on 4 vCPUs (Intel Xeon).", "Together these used 4.1 vCPU-minutes."]}}